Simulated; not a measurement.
{"formula": "Ca4Ta2O9", "space_group": "P2_1/c", "property": "point defect", "of": {"defect": "La on Ca's site", "site": ["Ca", "4e", 0.2855, 0.5033, 0.7709]}, "method": {"name": "r²SCAN supercell at one k-point, searched from several starting structures in PBEsol, relaxed in VASP, given its energies by single points in our DFT code, corrected for its size, and set against HSE06's band edges", "program": "VASP 6.6.1 for the supercells' structures, with our DFT code for their energies, our DFT code for the band edges and the permittivity, and pydefect 0.10.1 for the correction", "known_error": "Twenty donors' levels were 0.15 eV from measured ones on average, but the seven deeper than 0.1 eV were 0.4 off and the worst 1.4; formation energies were 0.5 eV off for Schottky and Frenkel pairs, nearly all in halides, and a like calculation of neutral oxygen vacancies was 0.8 eV off. All those tests but the oxygen vacancies' had VASP's energies for the supercells, and not our DFT code's. The cells weren't relaxed again in our DFT code, which would usually change the energies only slightly. A capture's relaxation and emission peak are more sensitive to that."}, "notes": ["Only the nearest neighbours are listed, so longer bonds may be left out. In such a compound of Ta, HSE06's gap may be too wide as well as too narrow, and the levels' depths err with it. The edges' error also passes into the formation energies of charged states, and of those with a shallow or localised carrier.", "The remaining notes are on the crystal's structure and ground state.", "In a wide-gap oxide of Ti, V, Nb, Ta, Mo or W, the gap in r²SCAN is typically 0 to 15% below the measured edge of absorption, by our tests."], "caution": "Some of these results are doubtful; see the notes after them.", "values": {"host_band_gap_eV": 5.58, "stable_charges": [1, 0], "further_charges_may_be_stable": true, "transition_levels": [{"charges": "+1/0", "above_valence_band_eV": 4.91, "below_conduction_band_eV": 0.67, "kind": "electron localised at the defect"}], "formation_energy_with_fermi_level_at_valence_band_top_eV": {"+1": -4.18, "0": 0.73}, "formation_energy_with_fermi_level_in_mid_gap_eV": -1.39, "growth_for_these_energies": {"favours_the_defect": "most", "chemical_potentials_from_elements_at_0_K_eV": {"La": -2.25, "Ca": -1.81}, "in_equilibrium_with": ["elemental Ta", "solid La₃TaO₇ from the Materials Project", "solid Ca₂LaTaO₆ from the Materials Project"]}, "unpaired_electrons": {"+1": 0, "0": 1}, "capture_of_a_carrier": {"charge_before": 0, "captures": "hole", "zero_phonon_line_eV": 4.91, "relaxation_energy_eV": 0.87, "mean_phonon_energy_meV": 79, "huang_rhys_factor": 11.0, "classical_barrier_to_nonradiative_capture_eV": 4.71, "emission_peak_if_radiative_eV": 4.04, "emission_width_at_300_K_eV": 0.65}}, "structure": {"cell": {"a": 9.807, "b": 5.519, "c": 17.046, "beta": 124.04}, "sites": [["Ca", "2a", 0, 0, 0], ["Ca", "2d", 0.5, 0, 0.5], ["Ca", "4e", 0.0463, 0.0196, 0.395], ["Ca", "4e", 0.2855, 0.5033, 0.7709], ["Ca", "4e", 0.3773, 0.0183, 0.0715], ["Ta", "4e", 0.174, 0.5079, 0.3358], ["Ta", "4e", 0.3322, 0.5105, 0.1641], ["O", "4e", 0.0458, 0.699, 0.7498], ["O", "4e", 0.1226, 0.6154, 0.4238], ["O", "4e", 0.172, 0.1702, 0.5533], ["O", "4e", 0.1979, 0.7039, 0.6293], ["O", "4e", 0.2236, 0.0923, 0.735], ["O", "4e", 0.2638, 0.2103, 0.4038], ["O", "4e", 0.378, 0.6783, 0.3987], ["O", "4e", 0.4434, 0.6183, 0.1069], ["O", "4e", 0.48, 0.2089, 0.2176]], "relaxed_in": "r²SCAN", "starting_structure": "a calculated one from the Materials Project"}, "ground_state": {"method": "r²SCAN", "program": "our DFT code", "energy_above_hull_meV_per_atom": 0, "magnetic_order": "none"}, "notes_on_the_results": {"notes": ["Charges from +1 to −1 were calculated, in a supercell of 120 atoms whose images lie 11.0 Å apart. There, at one mean-value k-point, away from Γ, VASP relaxed twelve defect structures with PBEsol, and then, with r²SCAN, the best at each charge that the defect held. A relaxation stops, often at its first step in the second functional, once it is predicted to gain under 4 meV more in the first or 8 meV in the second, and that gain is counted. One that runs out of steps may have up to 50 meV left. The size correction (after Kumagai and Oba) uses a static permittivity of 19 to 36 by axis. Of three sites it is on the one that is lowest at a charge of +1, by 0.06 and 0.76 eV in PBEsol. Its other charges were started only there, and on another site its levels may differ. Of the five sites that Ca has, only three were calculated.", "Aligned by the mean electrostatic potential, HSE06's valence-band top lies 0.74 eV below r²SCAN's, and its conduction-band bottom 0.34 eV above r²SCAN's, whose gap is 4.50 eV with the supercell's settings. These values leave out spin–orbit coupling, which narrows the ground state's gap by 0.05 eV. Unless it is said below, a deep level stays put while those edges move, so its depth changes by that edge's shift.", "The formation energies and levels are from single points in our DFT code with r²SCAN, at the same k-point, on the structures that VASP relaxed: the perfect cell's and the defect's at charges of +1, 0 and −1, and also as the trapped electron distorts it. The elements' energies are our DFT code's too, as the chemical potentials are. The structures, the spins, the orbitals that decide which states count and the relaxation that follows a capture are VASP's. So are r²SCAN's own gap and band edges above, and the energy by which the perfect crystal traps a carrier, which therefore compares only roughly with the energies here.", "At the level (+1/0) the electron is localised on a single Ta (one with 6 O neighbours). Its energy is taken from the orbital that it fills, in the distorted cell with that orbital empty, since r²SCAN would spread it out, and moves with the conduction-band bottom from r²SCAN to HSE06. It isn't known whether the defect can turn negative, since no starting structure put a second electron into the first one's distortion.", "At a charge of +1, it has 8 O at 2.38 to 2.73 Å, where Ca had 8 O at 2.34 to 2.79 Å. At a charge of 0 the defect has the localised electron. 59% of its orbital is on one Ta, with 7% on one La nearby. The Ta's 6 bonds to O, of 1.91 to 2.15 Å, lengthen by between 0.02 and 0.06 Å.", "At a charge of 0 the defect can capture a hole from the valence-band top, which frees 4.91 eV. The atoms then move, by 1.7 amu^½ Å in mass-weighted distance, and give 0.87 eV to phonons, so the emission peaks at 4.04 eV. Of that relaxation, 0.34 eV is the correction for the cell's size, mostly for the ions' polarisation beyond it. The motion and its forces are only those within the cell. By the forces that set off that motion, the phonons' mean energy is 79 meV, and so the Huang–Rhys factor is 11. That makes the band 0.62 eV wide at half its height in the cold, and 0.65 eV at 300 K. The two states' parabolas cross 4.7 eV up, which is the classical barrier to capture without light. Any error in HSE06's gap passes into these energies. Stiff modes rule the phonons' mean energy, so the Huang–Rhys factor is a lower bound. The hole is taken from its band's edge, though by this method it first traps itself in this crystal, by 1.06 eV, which would lower the zero-phonon line by as much. In our tests in GaN, this method's emission peaks were 0.15 to 0.9 eV too low.", "Where La has a partly filled d or f shell, its levels are less sure, since r²SCAN misplaces such a shell. At a charge of −1 the extra electrons spread widely from each of the search's usual starting structures that settled in PBEsol, whose conduction band lies too low. So four distorted starting structures were relaxed again at a k-point where that band lies 0.12 eV higher. None gave a settled structure with those electrons localised in the gap. A DX centre isn't ruled out.", "By this method an electron also traps itself in the perfect crystal, by 0.35 eV, so no more than the rest of its depth binds it to the defect.", "O₂ is taken as no richer than at 1000 K and 1 bar, and all else is at 0 K. With the Fermi level less than 4.18 eV above the valence-band top its energy is below zero, so it would form until it had pushed the Fermi level back."]}, "run_times": {"this_property": ["Our DFT code, r²SCAN single point (60 atoms, 16 k-points): 13 s on 16 vCPUs (AMD EPYC).", "Our DFT code, HSE06 single point with band energies (60 atoms, 8 k-points, bands at 3 k-points): 5.3 min on 32 vCPUs (AMD EPYC).", "Our DFT code, r²SCAN single point with band energies (60 atoms, 30 k-points, bands at 4 k-points): 22 s on 16 vCPUs (AMD EPYC).", "Our DFT code, r²SCAN DFPT Γ-point phonons, permittivity and Born charges with their ground state (60 atoms, 16 k-points, further k-points of its own for the field's response): 6.3 min on 16 vCPUs (AMD EPYC).", "pydefect, finite-size charge corrections, 21 runs: 2 to 6 s each on 4 vCPUs (AMD EPYC), summing to 65 s.", "Our DFT code, r²SCAN single point, 5 runs (120 atoms, 1 k-point): from 19 s to 6.2 min (spin-polarised) on 4 vCPUs (Intel Xeon), summing to 16 min.", "Our DFT code, r²SCAN single point with band energies (60 atoms, 30 k-points, bands at 12 k-points): 5.3 min on 4 vCPUs (Intel Xeon).", "Its runs, timed or not, include those on the perfect crystal, and any on an element, but not those behind its hull of competing phases."]}}